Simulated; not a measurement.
{"formula": "AgCoO2", "space_group": "P6_3/mmc", "property": "surface energy and band edges", "of": {"face": "(1 0 -1 0)", "termination": "AgO2, with 2 Co at 0.83 Å beneath it as cut"}, "method": {"name": "r²SCAN+U (U = 2.3 eV on Co) on a slab, with HSE06 for the band edges that are marked so", "program": "dft", "known_error": "In our tests on ten faces, ionisation energies were on average 0.4 eV off in HSE06 and 0.8 in r²SCAN, and up to 1.1 and 1.7 too low (MgO), and seven faces' affinities 0.3 and 0.4 eV off on average, and up to 0.9 and 1.2; the surface energy is untested. No slab in those tests had a U."}, "notes": ["The slab has no spin, so any moment that Co would take up at the face is left out.", "The band edges are the crystal's own, and leave out the face's states in the gap.", "The cut breaks 11.4 Co–O (1.91 Å) bonds per nm², besides 11.4 Ag–Ag (2.87 Å) contacts, for the two new faces together.", "With a U, the d or f electrons at a face may have several states, and no other was sought.", "The slab is bare and stoichiometric. A learned potential (PET-OMat) chose its cut and starting positions, from which r²SCAN+U relaxed it, with its middle held. A reconstruction may have been missed.", "The remaining notes are on the crystal's structure and ground state.", "r²SCAN+U puts Cu's and Ag's filled d levels too high, so such a compound's gap is typically 0.8 to 1.5 eV too narrow, and can close."], "caution": "Some of these results are doubtful; see the notes after them.", "structure": {"cell": {"a": 2.867, "c": 12.254}, "sites": [["Ag", "2c", "1/3", "2/3", 0.25], ["Co", "2a", 0, 0, 0], ["O", "4f", "1/3", "2/3", 0.0784]], "relaxed_in": "r²SCAN+U (U = 2.3 eV on Co)", "starting_structure": "a calculated one from the Materials Project", "slab": {"atoms": 64, "thickness_A": 19.9, "surface_cell": {"a": 2.87, "b": 12.25, "gamma": 90.0}}}, "values": {"surface_energy_J_per_m2": 1.33, "ionisation_energy_eV": 5.91, "electron_affinity_eV": 4.17, "ionisation_energy_hse06_eV": 6.5, "electron_affinity_hse06_eV": 3.75, "gap_at_face_eV": 1.08, "filled_surface_states_above_valence_top_eV": 0.66, "tensile_surface_stress_averaged_over_directions_N_per_m": 0.9, "outer_atoms_move_out_from_slab_middle_A": {"Ag": 0.06, "O": -0.1}}, "ground_state": {"method": "r²SCAN+U", "program": "dft", "energy_above_hull_meV_per_atom": 0, "magnetic_order": "none"}, "notes_on_the_results": {"notes": ["The band edges in HSE06 rest on its gap for the crystal, of 2.75 eV. If this gap lies between the filled and the empty d levels of Co, HSE06 may overstate it, since in pyrite it sets such levels over 1 eV farther apart than GW does (Zhang and Jiang, 2021, Front. Chem. 9, 747972)."]}, "run_times": {"this_property": ["The learned potential PET-OMat, first guess at the structure, which DFT may not use (8 atoms): 12 s on 4 vCPUs (Intel Xeon).", "The learned potential PET-OMat, screening and relaxations of candidate slabs, 4 runs (at most 128 atoms): from 36 s (1 face) to 6.5 min (13 faces) on 16 vCPUs, summing to 9.8 min.", "r²SCAN+U relaxation in a fixed cell, 6 runs (cell with vacuum): from 31 s (40 atoms, 12 k-points, 6 steps) to 1.7 min (128 atoms, 6 k-points, 4 steps) on 16 vCPUs (AMD EPYC), summing to 7.0 min.", "r²SCAN+U single point, 11 runs: from 6 s (8 atoms, 98 k-points) to 1.9 min (8 atoms, 2,565 k-points) on 4 vCPUs (AMD EPYC), summing to 5.3 min.", "r²SCAN+U single point, 9 runs (cell with vacuum): from 18 s (16 atoms, 361 k-points) to 5.2 min (64 atoms, 95 k-points) on 16 vCPUs (AMD EPYC), summing to 12 min.", "r²SCAN+U single point with band energies, 3 runs (cell with vacuum): from 78 s (64 atoms, 14 k-points, bands at 27 k-points) to 3.5 min (128 atoms, 8 k-points, bands at 22 k-points) on 16 vCPUs (AMD EPYC), summing to 6.8 min.", "r²SCAN+U single point with band energies, 2 runs (8 atoms, bands at 1 k-point): 6 s (128 k-points) and 6 s (98 k-points) on 4 vCPUs (AMD EPYC).", "HSE06 single point with band energies (8 atoms, 128 k-points, bands at 4 k-points): 11 s on 16 vCPUs (AMD EPYC).", "HSE06 single point, 2 runs (cell with vacuum): 5.0 min (40 atoms, 5 k-points) and 8.2 min (64 atoms, 3 k-points) on 16 vCPUs (AMD EPYC).", "HSE06 single point (80 atoms, 3 k-points, cell with vacuum): 16 min on 32 vCPUs (AMD EPYC).", "Together these used 22 vCPU-hours.", "These runs were for 5 cuts of its faces together."]}}